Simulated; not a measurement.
{"formula": "La3Mg4In4", "space_group": "Immm", "property": "plasma frequency and Fermi velocity", "method": {"name": "r²SCAN", "program": "The DFT code and BoltzTraP2 26.3.1", "known_error": "In our tests on 28 metals, its plasma frequencies missed the measured ones by 13% in the median and were mostly too high, most of all in the magnets Fe and FeSn, at 1.7 and 2.6 times the measured."}, "notes": ["BoltzTraP2 interpolated the bands from 2189 irreducible k-points. The sums over the Fermi surface are at 300 K, without spin–orbit coupling. The plasma frequency is Drude's, unscreened. All electrons are taken to have one mean free path λ, which isn't calculated. Correlations that make electrons heavier are left out."], "values": {"plasma_frequency_eV": 2.41, "rms_fermi_velocity_1e5_m_per_s": 4.44, "resistivity_times_mean_free_path_1e-16_ohm_m2": 40.2, "lowest_plasma_frequency_eV": 1.67, "highest_plasma_frequency_eV": 2.98, "resistivity_times_mean_free_path_along_best_axis_1e-16_ohm_m2": 26.8, "resistivity_times_mean_free_path_along_worst_axis_1e-16_ohm_m2": 69.4}, "structure": {"cell": {"a": 4.863, "b": 7.7, "c": 16.102}, "sites": [["La", "2a", 0, 0, 0], ["La", "4j", 0.5, 0, 0.3766], ["Mg", "8l", 0, 0.3057, 0.3289], ["In", "4h", 0, 0.1905, 0.5], ["In", "4i", 0, 0, 0.2168]], "relaxed_in": "r²SCAN", "starting_structure": "a calculated one from the Alexandria database"}, "ground_state": {"method": "r²SCAN", "program": "dft", "energy_above_hull_meV_per_atom": 0, "magnetic_order": "none"}, "notes_on_the_results": {"notes": ["The plasma frequency is 2.98 eV along a, 2.38 along c and 1.67 along b, with a root mean square of 2.41. On their own k-mesh, these sums have 0.31 states per eV and atom at the Fermi level.", "The resistivity times λ is 26.8 × 10⁻¹⁶ Ω m² along a, 43.8 along c and 69.4 along b, with a harmonic mean of 40.2."]}, "run_times": {"this_property": ["r²SCAN single point with band energies, 9 runs (11 atoms, 160 k-points): from 9 s (bands at 51 k-points) to 95 s (bands at 2,189 k-points) on 16 vCPUs (AMD EPYC), summing to 4.9 min.", "BoltzTraP2, band interpolation and Boltzmann transport, 5 runs (11 atoms, 7 bands): from 4 s (51 irreducible k-points) to 38 s (2,189 irreducible k-points) on 4 vCPUs (AMD EPYC), summing to 61 s.", "Together these used 83 vCPU-minutes."]}}